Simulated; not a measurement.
{"formula": "BaSbF6", "space_group": "C2/m", "property": "band gap and magnetic moments under pressure", "method": {"name": "r²SCAN, from cells of slightly less and more volume with the shape and atoms relaxed, at 0 K", "program": "dft", "known_error": "In our tests of r²SCAN on nine mostly stiff crystals without moments, the gap's dE/d ln V was on average 1.0 eV from the measured one and its dE/dP 7 meV per GPa, though a soft crystal's error per GPa can be many times that, and those tests say nothing of a magnet's slopes."}, "notes": ["The slopes leave out spin–orbit coupling, which can change them.", "The remaining notes are on the crystal's structure and ground state.", "r²SCAN can choose the wrong magnetic order, or give one to a crystal that really has none."], "caution": "Some of these results are doubtful; see the notes after them.", "values": {"gap_slope_with_pressure_meV_per_GPa": null, "gap_slope_with_log_volume_eV": null, "least_direct_gap_slope_with_log_volume_eV": null, "log_moment_slope_with_log_volume": null, "hydrostatic_bulk_modulus_GPa": null}, "structure": {"cell": {"a": 11.282, "b": 6.553, "c": 6.517, "beta": 125.19}, "sites": [["Ba", "2a", 0, 0, 0], ["Sb", "2d", 0, 0.5, 0.5], ["F", "4i", 0.2805, 0, 0.2466], ["F", "8j", 0.0171, 0.2802, 0.2975]], "relaxed_in": "r²SCAN", "starting_structure": "a calculated one from the Alexandria database"}, "ground_state": {"method": "r²SCAN", "program": "dft", "energy_above_hull_meV_per_atom": 193, "band_gap_eV": 0.77, "band_gap_with_spin_orbit_eV": 0.77, "magnetic_order": "antiferromagnetic"}, "notes_on_the_results": {"notes": ["Under pressure the structure rearranges, with atoms moving by up to 0.20 Å, so the numbers that follow may be far off, and don't count as results. With 2% less and more volume (steps of 0.02 in ln V), and the shape and atoms relaxed, in the same magnetic order, the pressure changes by +0.05 and −0.52 GPa, which is a bulk modulus of 14.4 GPa. Each 1% of volume changes a by 0.42%, b by 0.13% and c by 0.43%, and the angles too. The r²SCAN gap changes by +3 meV when squeezed and by −1 meV when stretched, so dE/d ln V is −0.11 eV and dE/dP is 7.4 meV per GPa. The least direct gap changes by +1 meV when squeezed and by −1 meV when stretched, so its dE/d ln V is −0.06 eV and its dE/dP is 3.8 meV per GPa. The integral of the spin density's size, which is 0.13 μB per atom, changes by +0.32% when squeezed and by +0.12% when stretched, so d ln m/d ln V is −0.05.", "Its elastic constants didn't settle whether the structure is mechanically stable, and these results are for it with its symmetry kept.", "The remaining notes are on the crystal's structure and ground state.", "Where a spin is spread over several atoms, as here, the gap in r²SCAN was typically about half of HSE06's in our tests.", "By the formula's charges, its Sb has a partly filled s shell, so in the real crystal those ions may split into two valences, and have no moments. In our tests the lowest forms of BaBiO₃, SrBiO₃ and BiO₂ had two Bi sites and no moments."]}, "run_times": {"this_property": ["r²SCAN relaxation in a fixed cell, 9 runs (16 atoms, 96 k-points, spin-polarised): from 55 s (7 steps) to 4.0 min (6 steps) on 16 vCPUs (Intel Xeon), summing to 16 min.", "r²SCAN single point with band energies, 3 runs (16 atoms, 96 k-points, spin-polarised): from 25 s (bands at 58 k-points) to 70 s (bands at 57 k-points) on 16 vCPUs, summing to 2.0 min.", "Together these used 4.8 vCPU-hours."]}}